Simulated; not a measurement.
{"series": "Capture at the levels of Au_C in diamond", "what_changes": "the charge", "about": "These values are gathered from the members' own records, and the series may have further members that aren't given here. A pair of members is compared in the methods that have both. The methods disagree on it if two put it in opposite orders, each by more than any stated margin, and it's otherwise too close to tell if one is within that margin. Signs are counted likewise. A percentage is null where the mean size is within the margin. Agreement between methods doesn't show that they're right.", "quantities": [{"quantity": "the level above the valence band, in eV", "methods_and_checks": ["DFT, in supercells of 120 to 224 sites, with the screened hybrid HSE06, r²SCAN with 1/ε∞ of exact exchange (DD-r²SCAN), the middle-range hybrid HISS and plain r²SCAN. Each has its own band edges and its own curves, along the line between the two charges' minima. A small v is a vacancy. HSE06's levels passed their lab check, missing 55 measured ones, mostly in Si, Ge and GaN, by 0.13 eV on average (10% of the gap), while HISS's and r²SCAN's failed it. HSE06's differences within a host missed by 0.14 eV, nearly their own mean size, its only three in oxides were about 0.4 eV too shallow, and no gate oxide or silicon nitride was checked."], "members": [{"member": "(+2/+1)", "note": "Its own record has further notes.", "HSE06": 0.61, "DD-r²SCAN": 0.7, "HISS": 0.78, "r²SCAN": 0.27}, {"member": "(+1/0)", "note": "Its own record has further notes.", "HSE06": 1.69, "DD-r²SCAN": 1.78, "HISS": 1.92, "r²SCAN": 1.3}, {"member": "(0/-1)", "HSE06": 3.45, "DD-r²SCAN": 3.66, "HISS": 3.86, "r²SCAN": 3.02}, {"member": "(-1/-2)", "HSE06": 4.6, "DD-r²SCAN": 4.8, "HISS": 5.06, "r²SCAN": 4.12}], "agreement": {"margin": 0.03, "all methods": {"on_each_member's_sign": {"agree": 4, "disagree": 0}, "on_each_pair's_order": {"agree": 6, "disagree": 0}}, "DD-r²SCAN against HSE06": {"on_each_member's_sign": {"agree": 4, "disagree": 0}, "on_each_pair's_order": {"agree": 6, "disagree": 0}, "mean_difference": 0.148, "mean_absolute_difference_as_percent_of_the_mean_size": 5.7, "mean_absolute_difference_in_changes_between_members_as_percent_of_their_mean_size": 3.4}, "HISS against HSE06": {"on_each_member's_sign": {"agree": 4, "disagree": 0}, "on_each_pair's_order": {"agree": 6, "disagree": 0}, "mean_difference": 0.317, "mean_absolute_difference_as_percent_of_the_mean_size": 12.3, "mean_absolute_difference_in_changes_between_members_as_percent_of_their_mean_size": 7.6}, "r²SCAN against HSE06": {"on_each_member's_sign": {"agree": 4, "disagree": 0}, "on_each_pair's_order": {"agree": 6, "disagree": 0}, "mean_difference": -0.41, "mean_absolute_difference_as_percent_of_the_mean_size": 15.8, "mean_absolute_difference_in_changes_between_members_as_percent_of_their_mean_size": 3.4}}}, {"quantity": "the mean of the two charges' relaxation energies, in eV", "methods_and_checks": ["DFT, in supercells of 120 to 224 sites, with the screened hybrid HSE06, r²SCAN with 1/ε∞ of exact exchange (DD-r²SCAN), the middle-range hybrid HISS and plain r²SCAN. Each has its own band edges and its own curves, along the line between the two charges' minima. A small v is a vacancy. These missed their lab check: 20 in HSE06, mostly in GaN, were too large by 0.17 eV on average (53% of their mean), as an offset and not a factor, though changes within a host were good to 28%."], "members": [{"member": "(+2/+1)", "note": "Its own record has further notes. r²SCAN's rests on an extended curve.", "HSE06": 0.19, "DD-r²SCAN": 0.2, "HISS": 0.22, "r²SCAN": 0.16}, {"member": "(+1/0)", "note": "Its own record has further notes.", "HSE06": 0.17, "DD-r²SCAN": 0.17, "HISS": 0.19, "r²SCAN": 0.15}, {"member": "(0/-1)", "HSE06": 0.18, "DD-r²SCAN": 0.18, "HISS": 0.19, "r²SCAN": 0.16}, {"member": "(-1/-2)", "HSE06": 0.15, "DD-r²SCAN": 0.15, "HISS": 0.17, "r²SCAN": 0.14}], "agreement": {"margin": 0.03, "all methods": {"on_each_member's_sign": {"agree": 4, "disagree": 0}, "on_each_pair's_order": {"agree": 0, "disagree": 0, "too_close_to_tell": 6}}, "DD-r²SCAN against HSE06": {"on_each_member's_sign": {"agree": 4, "disagree": 0}, "on_each_pair's_order": {"agree": 1, "disagree": 0, "too_close_to_tell": 5}, "mean_difference": 0.0025, "mean_absolute_difference_as_percent_of_the_mean_size": 1.4, "mean_absolute_difference_in_changes_between_members_as_percent_of_their_mean_size": null}, "HISS against HSE06": {"on_each_member's_sign": {"agree": 4, "disagree": 0}, "on_each_pair's_order": {"agree": 1, "disagree": 0, "too_close_to_tell": 5}, "mean_difference": 0.02, "mean_absolute_difference_as_percent_of_the_mean_size": 11.6, "mean_absolute_difference_in_changes_between_members_as_percent_of_their_mean_size": null}, "r²SCAN against HSE06": {"on_each_member's_sign": {"agree": 4, "disagree": 0}, "on_each_pair's_order": {"agree": 0, "disagree": 0, "too_close_to_tell": 6}, "mean_difference": -0.02, "mean_absolute_difference_as_percent_of_the_mean_size": 11.6, "mean_absolute_difference_in_changes_between_members_as_percent_of_their_mean_size": null}}}]}